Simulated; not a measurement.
{"formula": "Ca2PtSnO6", "space_group": "P2_1/c", "property": "point defect", "of": {"defect": "interstitial H"}, "method": {"name": "HSE06 supercell at one k-point, with the atoms held where r²SCAN left them after a search in PBEsol, and corrected for its size", "program": "VASP 6.6.1, with our DFT code for the band gap and the permittivities, and pydefect 0.10.1 for the correction"}, "notes": ["Charges from +1 to −1 were calculated, in a supercell of 80 atoms whose images lie 10.9 Å apart. There, at one mean-value k-point, away from Γ, VASP relaxed twelve defect structures with PBEsol, and then, with r²SCAN, the best at each charge that the defect held. A relaxation stops, often at its first step in the second functional, once it is predicted to gain under 4 meV more in the first or 8 meV in the second, and that gain is counted. One that runs out of steps may have up to 50 meV left. The size correction (after Kumagai and Oba) uses a static permittivity of 12.8 to 15.7 by axis.", "Only its likeliest places were calculated, so a lower one may have been missed. Only the nearest neighbours are listed, so longer bonds may be left out.", "The remaining notes are on the crystal's structure and ground state.", "In our tests on compounds of Rh, Ir, Pd, Pt or Au with oxygen or a halogen, the gap in r²SCAN was typically 30 to 50% narrower than HSE06's, which may itself be too wide."], "values": {"host_band_gap_eV": 2.76, "stable_charges": [1, 0, -1], "transition_levels": [{"charges": "+1/0", "above_valence_band_eV": 2.27, "below_conduction_band_eV": 0.48}, {"charges": "0/-1", "above_valence_band_eV": 2.3, "below_conduction_band_eV": 0.46}]}, "structure": {"cell": {"a": 5.456, "b": 5.64, "c": 9.451, "beta": 124.56}, "sites": [["Ca", "4e", 0.2319, 0.0589, 0.7487], ["Pt", "2a", 0, 0, 0], ["Sn", "2d", 0.5, 0, 0.5], ["O", "4e", 0.1398, 0.2014, 0.4462], ["O", "4e", 0.245, 0.6999, 0.4441], ["O", "4e", 0.3537, 0.0382, 0.2471]], "relaxed_in": "r²SCAN", "starting_structure": "a calculated one from the Alexandria database"}, "ground_state": {"method": "r²SCAN", "program": "our DFT code", "energy_above_hull_meV_per_atom": 37, "magnetic_order": "none"}, "notes_on_the_results": {"notes": ["VASP then ran HSE06 on four of the defect's structures and on the perfect cell, with the atoms held. Those are the states that were stable in r²SCAN or might become so, and the hybrid hasn't tested any other charge. The valence-band top is the perfect cell's highest level, moved by r²SCAN's step from its k-point to the true top, and the gap of 2.8 eV is HSE06's by our DFT code. These values leave out spin–orbit coupling, which narrows the ground state's gap by 0.09 eV.", "As the Fermi level rises through the gap, the defect's charge goes from +1 to 0, then −1. (+1/0) lies 2.27 eV above the valence-band top and 0.48 eV below the conduction-band bottom. (0/−1) lies 2.30 eV above the valence-band top and 0.46 eV below the conduction-band bottom.", "Counting from the valence-band top, the study from r²SCAN's energies, in the same gap, has (+1/0) at 2.01 eV; (0/−1) unsettled at 2.62 eV. That study's energy at a charge of 0 isn't plain r²SCAN's, whose self-interaction tends to spread a carrier. The trapped electron's energy is taken from its orbital, as calculated in the same structure without that carrier.", "At a charge of +1, it has 1 O at 1.02 Å. At a charge of 0, with one unpaired electron and 65% of the atoms' spin on one Pt, it has 1 O at 0.99 Å. At a charge of −1, it has 1 O at 1.06 Å.", "With self-interaction taken out, the study in r²SCAN traps an electron 0.74 eV from the conduction-band bottom, at a charge of 0. Methods can differ by half an eV or more on such a carrier, even on one structure.", "The charge 0 is stable by only 0.01 eV, which is within this method's error, so it may not be stable at all. In the study in r²SCAN, the last electron at a charge of −1 is bound hardly more deeply, if at all, than one that traps itself in the perfect crystal, which gains perhaps 0.21 eV with its self-interaction avoided. So it may belong or pass to the host, and that charge may not be stable. In such a compound of Pt, HSE06's gap may be too wide as well as too narrow, and the levels' depths err with it."], "on_the_method": {"known_error": "This sort of defect wasn't checked systematically, but donors' levels deeper than 0.1 eV were 0.3 eV from measured ones on average, and anion vacancies' 0.5 eV."}}, "run_times": {"this_property": ["Our DFT code, r²SCAN single point (20 atoms, 36 k-points): 11 s on 4 vCPUs (AMD EPYC).", "Our DFT code, HSE06 single point with band energies (20 atoms, 40 k-points, bands at 2 k-points): 87 s on 16 vCPUs (AMD EPYC).", "Our DFT code, r²SCAN single point with band energies (20 atoms, 72 k-points, bands at 4 k-points): 14 s on 4 vCPUs (AMD EPYC).", "Our DFT code, r²SCAN DFPT Γ-point phonons, permittivity and Born charges with their ground state (20 atoms, 72 k-points, further k-points of its own for the field's response): 91 s on 16 vCPUs (AMD EPYC).", "pydefect, finite-size charge corrections, 18 runs: 2 to 4 s each on 4 vCPUs (AMD EPYC), summing to 45 s.", "Its runs, timed or not, include those on the perfect crystal, and the semilocal search for the defect's structures."]}}